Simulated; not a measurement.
{"molecule": "Si(allyl)F3", "what": "The cross section and rate for the ionisation of (allyl)trifluorosilane by electrons, with its polarisability, in the gas", "formula": "C3H5F3Si", "ligands": {"allyl": "allyl"}, "about": "Each species is calculated as one molecule in vacuum, in its lowest form found. Molecules are chosen to fill series, and some have never been made.", "series": ["The ions of SiF3X, in the gas", "The ions of Si(allyl)X3, in the gas"], "method": {"structure": "The lowest form found of the neutral, a singlet, from starts that the learned potential OrbMol-v2 proposed. It was relaxed in ωB97X-D3(BJ), in PySCF.", "cross_section": "The binary-encounter-Bethe (BEB) model of Kim and Rudd (Phys. Rev. A 50, 3954), a formula with no fitted constant, on the binding and kinetic energies of Hartree–Fock orbitals from PySCF 2.15.1. Those are in def2-TZVP. The level with the largest share (99%) of the orbital that ωB97X-D3(BJ)'s ion lacks is moved to ωB97M-V's vertical ionisation energy, as is any that lies above that, and the others keep Hartree–Fock's energies, which are often too deep. The rates depend strongly on those levels, so they're rougher than the peak. It's the total over all the ions that a collision gives, but leaves out excitation followed by autoionisation. Orbitals of like energies are listed together. Atoms beyond Ne have that basis uncontracted, and SBKJC core potentials, after Huo and Kim (Chem. Phys. Lett. 319, 576). Ionisation from those cores is left out.", "on_G₀W₀'s_levels": "The same sum, on ωB97X-D3(BJ)'s orbitals in that basis, with their binding energies from PySCF's G₀W₀ (density-fitted, by analytic continuation), and with no level moved. Each estimates a band of the photoelectron spectrum, without spin–orbit coupling, though beyond about 20 eV a real band often breaks up into satellites. Levels that DFT puts deeper than 40 eV only keep DFT's energies, and are marked so. A level's make-up is Löwdin's, in the free atoms' orbitals.", "dipole_and_polarisability": "ωB97M-V without its VV10 term, in PySCF, with all electrons in x2c-TZVPPall and diffuse functions. The polarisability is the electronic part alone, from the dipole in small static fields."}, "checks_against_measurements": ["On 13 measured peak cross sections of main-group molecules (etchants, CO2 and halides of Si, Ga, Ge and Sn), BEB on Hartree–Fock's levels is off by a mean of 1.54 Å² (20.6%), and it misses the limits that were set beforehand (20% in values, 50% in their differences, and 85% of those with the right sign). Its mean signed error is -9.8%, and its largest is 3.71 Å². Its differences between related molecules are 38% off, and 10 of the 11 that are clearly not zero have the right sign. On those 13, BEB on G₀W₀'s levels is off by 22.7%, and misses the limits too. On 7 more (alcohols, oxides of nitrogen and C2H2), which are too few to judge, the two are off by 12.5% and 20.6%, or 16.1% and 19.5% with a rough value for SiMe4.", "The rates, and the cross sections away from the peak, aren't checked.", "On 240 measured photoelectron bands up to 20 eV, of 50 small closed-shell molecules with no metal (matched in order), G₀W₀ is off by a mean of 0.24 eV (1.6%) and at most 1.0 eV, which passes the limit of 3% that was set beforehand. On 58 measured first bands of closed shells, many with heavy atoms, G₀W₀ is off by a mean of 0.15 eV (1.3%) and at most 0.5 eV, which passes the limit of 3% that was set beforehand. Radicals' aren't checked.", "On 16 measured polarisabilities (of hydrides, halides, three metallocenes and OsO4), ωB97M-V is off by a mean of 0.31 Å³ (3.6%), which passes the limit of 6% that was set beforehand, as do its trends. It had no case like this one, so this counts as unchecked."], "vertical_ionisation_energy_eV": {"ωB97M-V": 10.02, "PBE0-D3(BJ)": 9.94, "r²SCAN-D4": 9.83, "B2GP-PLYP-D3(BJ)": 10.08, "CCSD(T)": 10.27}, "Hartree–Fock_orbitals_[binding_eV,kinetic_eV,electrons]": [[10.2, 28.8, 2, "moved to the ionisation energy"], [13.9, 33.4, 2], [14.6, 35.2, 2], [15.5, 33.1, 2], [16.5, 34.1, 2], [17.6, 87.8, 2], [17.8, 49.5, 2], [18.1, 83.6, 2], [18.2, 66.3, 2], [18.8, 80.6, 4], [19.4, 69.9, 2], [20.2, 76.3, 4], [21.2, 36.6, 2], [22.2, 66.0, 2], [26.2, 37.6, 2], [29.7, 38.6, 2], [43.9, 102.5, 6], [306.0, 435.9, 6], [715.9, 1013.4, 6]], "BEB_cross_section_Å²": {"12 eV": 0.282, "15 eV": 0.768, "20 eV": 2.34, "30 eV": 6.03, "50 eV": 9.77, "70 eV": 11.1, "100 eV": 11.4, "200 eV": 9.74, "500 eV": 6.1, "1000 eV": 3.8}, "its_peak": {"eV": 94, "Å²": 11.4}, "BEB_rate_coefficient_for_Maxwellian_electrons_m³_per_s": {"kT = 2 eV": {"value": 1.4e-16, "with_the_methods'_highest_and_lowest_ionisation_energies": [1.3e-16, 1.6e-16]}, "kT = 3 eV": {"value": 1.2e-15, "with_the_methods'_highest_and_lowest_ionisation_energies": [1.2e-15, 1.3e-15]}, "kT = 5 eV": {"value": 9.4e-15, "with_the_methods'_highest_and_lowest_ionisation_energies": [9e-15, 9.7e-15]}, "kT = 10 eV": {"value": 5.9e-14, "with_the_methods'_highest_and_lowest_ionisation_energies": [5.8e-14, 6e-14]}}, "on_G₀W₀'s_levels": {"G₀W₀_levels_[binding_eV,kinetic_eV,electrons,make-up]": [[10.2, 31.4, 2, "90% C 2p"], [13.1, 34.8, 2, "61% C 2p, 31% H 1s"], [13.6, 39.7, 2, "59% C 2p, 20% H 1s"], [14.5, 42.2, 2, "55% C 2p, 21% H 1s"], [15.5, 63.7, 2, "55% F 2p, 31% C 2p"], [15.5, 90.4, 2, "100% F 2p"], [16.0, 57.1, 2, "46% F 2p, 39% C 2p"], [16.0, 80.0, 2, "87% F 2p"], [16.7, 80.6, 4, "96% F 2p"], [16.8, 43.9, 2, "44% C 2p, 30% F 2p"], [17.4, 55.6, 2, "55% F 2p, 25% C 2p"], [18.2, 74.9, 4, "84% F 2p"], [19.4, 45.3, 2, "27% C 2p, 26% F 2p"], [20.0, 55.6, 2, "46% F 2p"], [23.0, 38.6, 2, "47% C 2s, 22% C 2p"], [25.7, 39.1, 2, "67% C 2s"], [37.7, 105.7, 4, "88% F 2s"], [38.5, 96.9, 2, "82% F 2s"], [280.0, 435.4, 6, "99% C 1s", "DFT's"], [674.1, 1012.8, 6, "100% F 1s", "DFT's"]], "BEB_cross_section_Å²": {"12 eV": 0.228, "15 eV": 0.825, "20 eV": 2.97, "30 eV": 7.19, "50 eV": 11.3, "70 eV": 12.6, "100 eV": 12.8, "200 eV": 10.9, "500 eV": 6.81, "1000 eV": 4.23}, "its_peak": {"eV": 91, "Å²": 12.9}, "BEB_rate_coefficient_for_Maxwellian_electrons_m³_per_s": {"kT = 2 eV": 1.4e-16, "kT = 3 eV": 1.4e-15, "kT = 5 eV": 1.1e-14, "kT = 10 eV": 7e-14}, "agreement": "Its first level, at 10.23 eV, is 2% above ωB97M-V's vertical ionisation energy. Its peak is 13% above that on Hartree–Fock's levels, and its rate at kT = 3 eV is 11% above theirs."}, "in_ωB97M-V": {"dipole_moment_D": 2.24, "mean_polarisability_Å³": 8.85}, "atoms_in_ωB97X-D3(BJ)_Å": "Si 0.000 0.000 0.000; C 0.434 1.643 -0.710; C 1.469 2.347 0.125; C 2.740 2.493 -0.219; H -0.486 2.234 -0.774; H 0.795 1.489 -1.732; H 1.127 2.731 1.084; H 3.446 2.992 0.435; H 3.121 2.116 -1.164; F -0.453 0.130 1.513; F 1.224 -1.002 -0.046; F -1.192 -0.681 -0.792", "run_times": ["ωB97X-D3(BJ) relaxations of a neutral species, with its vibrations, and its single points in four functionals and with spin–orbit coupling, and its ions at that structure, its Hartree–Fock orbitals and its dipole in small fields, in PySCF (12 atoms): 510 s on 8 vCPUs (Intel Xeon).", "ωB97X-D3(BJ) single points of a neutral and its cation, with the neutral's Hartree–Fock orbitals and G0W0 levels, in PySCF (12 atoms): 75 s on 4 vCPUs (Intel Xeon)."]}